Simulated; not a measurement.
{"formula": "Ba3SrO4", "space_group": "Cmmm", "property": "point defect", "of": {"defect": "Ba on Sr's site"}, "method": {"name": "HSE06 supercell at one k-point, with the atoms held where r²SCAN left them after a search in PBEsol, and corrected for its size", "program": "VASP 6.6.1, with our DFT code for the band gap and the permittivities, and pydefect 0.10.1 for the correction", "known_error": "This sort of defect wasn't checked systematically, but donors' levels deeper than 0.1 eV were 0.3 eV from measured ones on average, and anion vacancies' 0.5 eV; it binds localised holes less deeply than our study in r²SCAN, by up to 2 eV in the widest gaps."}, "notes": ["Charges from +2 to −2 were calculated, in a supercell of 48 atoms whose images lie 10.2 Å apart. There, at one mean-value k-point, away from Γ, VASP relaxed 19 defect structures with PBEsol, and then, with r²SCAN, the best at each charge that the defect held. A relaxation stops, often at its first step in the second functional, once it is predicted to gain under 4 meV more in the first or 8 meV in the second, and that gain is counted. One that runs out of steps may have up to 50 meV left. The size correction (after Kumagai and Oba) uses a static permittivity of 49 to 64 by axis.", "An electron that might trap itself beside it wasn't sought. Only the nearest neighbours are listed, so longer bonds may be left out.", "The remaining notes are on the crystal's structure and ground state.", "The gap in r²SCAN is typically 20 to 30% too narrow, by our tests."], "caution": "Some of these results are doubtful; see the notes after them.", "structure": {"cell": {"a": 7.719, "b": 10.903, "c": 3.853}, "sites": [["Ba", "2a", 0, 0, 0], ["Ba", "4f", 0.25, 0.25, 0.5], ["Sr", "2b", 0.5, 0, 0], ["O", "4h", 0.2595, 0, 0.5], ["O", "4i", 0, 0.2559, 0]], "relaxed_in": "r²SCAN", "starting_structure": "a calculated one from the Alexandria database"}, "values": {"host_band_gap_eV": 3.4, "stable_charges": [0], "transition_levels": []}, "ground_state": {"method": "r²SCAN", "program": "our DFT code", "energy_above_hull_meV_per_atom": 24, "magnetic_order": "none"}, "notes_on_the_results": {"notes": ["VASP then ran HSE06 on three of the defect's structures and on the perfect cell, with the atoms held. Those are the states that were stable in r²SCAN or might become so, and the hybrid hasn't tested any other charge. The valence-band top is the perfect cell's highest level, moved by r²SCAN's step from its k-point to the true top, and the gap of 3.4 eV is HSE06's by our DFT code.", "The defect is neutral at every Fermi level, with no level found in the gap. No positive state was found to be stable in the gap (though the crossing (+1/0) lies only 0.23 eV inside the valence band). No negative state was found to be stable in the gap.", "Counting from the valence-band top, the study from r²SCAN's energies, in the same gap, has (+1/0) at 0.19 eV. That study's energy at a charge of +1 isn't plain r²SCAN's, whose self-interaction tends to spread a carrier. The trapped hole's energy is taken from its orbital, as calculated in the same structure without that carrier.", "At a charge of 0, it has 6 O at 2.75 to 2.78 Å, where Sr had 6 O at 2.67 Å.", "HSE06 often makes so wide a gap too narrow, by a few tenths of an eV or, in the widest, by over 2 eV, so levels may lie further from one edge or both than is given, and one just inside the true gap may be missed."]}, "run_times": {"this_property": ["Our DFT code, r²SCAN single point (8 atoms, 54 k-points): 5 s on 4 vCPUs (AMD EPYC).", "Our DFT code, HSE06 single point with band energies (8 atoms, 54 k-points, bands at 1 k-point): 27 s on 16 vCPUs (AMD EPYC).", "Our DFT code, r²SCAN single point with band energies (8 atoms, 128 k-points, bands at 4 k-points): 7 s on 4 vCPUs (AMD EPYC).", "Our DFT code, r²SCAN DFPT Γ-point phonons, permittivity and Born charges with their ground state (8 atoms, 96 k-points, further k-points of its own for the field's response): 20 s on 16 vCPUs (AMD EPYC).", "pydefect, finite-size charge corrections, 24 runs: 2 to 4 s each on 4 vCPUs (AMD EPYC), summing to 54 s.", "Its runs, timed or not, include those on the perfect crystal, and the semilocal search for the defect's structures."]}}